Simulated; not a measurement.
{"material": "amorphous SiO₂/largely crystalline HfO₂ with an oxide layer of 75% W and 25% Y", "family": "dipole layers between amorphous silica and largely crystalline hafnia", "design": {"dopant": "Y", "codopant": "W", "share": 75}, "added_cations_1e14_per_cm2": {"W": 5.44, "Y": 1.81}, "method": "Learned potentials made this structure. NEP89 quenched the two films, and PET-MAD relaxed them, and then, with every mass set to 25 u, melted the middle of the stack at 5000 K, held it at 3200 K for 4.5 ps, cooled it to 1400 K in 9 ps and then to 100 K, and relaxed it. r²SCAN at 500 eV (PAW, Γ point, dipole correction) then relaxed it for up to 12 steps, towards 0.12 eV/Å. Atoms tagged 0 stayed where the potentials put them, and those tagged 2 moved as one body. The undoped stacks' and crystalline oxides' values were calculated beforehand in the DFT code, with the same PAW files. A threshold shift is the vacuum step of a blank, which is the same stack with a layer of HfO₂, less this stack's.", "check_against_measurements": "This method missed its check: for six elements, differences between mean shifts were 0.32 V off, where 0.25 was allowed and predicting no change gives 0.44. That supports a large change's direction, and not its size. The other quantities are unchecked. No measured shift was compared for W. Measured with Y alone, in other stacks: −0.14 V for 0.1 nm of its oxide, and −0.22 V for 0.7 nm (Zheng et al., IEEE Transactions on Electron Devices, 2022).", "limits": "There is no silicon channel, gate metal or fixed charge, and the layer was put at the interface by hand. The potentials have no explicit long-range electrostatics. PET-MAD's energies favour large dipoles more than r²SCAN's do, so it probably exaggerates differences between layers. The slab's free faces can set its gap. The melt's height is fixed by an assumed volume for each oxide, which the added thickness mostly repeats.", "note": "This is one small glass. Its step scatters from glass to glass by 0.6 to 1.2 V, depending on the layer, so only the mean of many is a prediction. A state's shares are as the DFT code divides it among the atoms, and another division would give other shares.", "zero_of_the_shifts": "The blank only adds HfO₂ to HfO₂, which should shift nothing, yet its vacuum step lies 0.26 ± 0.05 V from that of the stack with no layer, for an unknown cause. So the zero of these shifts is unsure by about that much, and those from the blank were mostly more negative than the measured ones. This layer's mean shift is negative from the blank and positive from the stack with no layer, so the calculation doesn't show which way it moves a threshold.", "threshold_shift_of_all_cells_V": {"mean": -0.235, "standard_error": 0.076, "cells": 127, "mean_from_the_stack_with_no_layer": 0.027}, "r2SCAN": {"vacuum_step_hafnia_less_silica_eV": -1.977, "slab_gap_eV": 2.507, "highest_filled_state_shares": {"Si": 0.04, "O": 0.94, "Hf": 0.0, "W": 0.0, "Y": 0.02}, "lowest_empty_state_shares": {"Si": 0.0, "O": 0.38, "Hf": 0.05, "W": 0.57, "Y": 0.0}, "threshold_shift_V": 0.729, "largest_force_left_eV_per_angstrom": 0.107, "dopants": {"W": {"effective_coordination_number": 4.59, "oxygen_bond_angstrom": 1.851, "share_of_its_oxygens_on_Si": 0.07, "share_of_its_oxygens_on_Hf": 0.54}, "Y": {"effective_coordination_number": 5.54, "oxygen_bond_angstrom": 2.275, "share_of_its_oxygens_on_Si": 0.08, "share_of_its_oxygens_on_Hf": 0.33}}, "Si_O_Si_bridges": 46, "oxygens_on_one_Si": 4, "O_O_bonds": 0}, "structure_from_the_learned_potentials": {"cell_angstrom": [10.5, 10.5, 30.0], "elements": "Si O O O O O O Si O Si O O Si O Si Si O O O O O O O Si O Si Si Si O Si O O Si O Si O O O Si Si O O O O O O Si Si O O O O O O Si Si O O O O O Si Si O O O O Si O Si O Si Hf O O Hf O O Hf Hf Hf O O Hf O O Hf O O O O O O Hf Hf O O Hf O O O O O O O O Hf O O Hf O O Hf Hf O O Hf O O O O O O Hf O Hf O O O Hf O O O Hf Hf Hf Hf O O O O O Hf Hf O O O O O O O O W O O O O O O O W Y O O O W Y W W O O W O", "tags": "11101010101011101001100101010110001111101001011000011100110100110100000121111222111222112121221211121112111222122122121122212111121221212121222211111111111111111111111111111", "positions_angstrom": [[6.33, 3.062, 13.772], [2.329, 10.262, 11.22], [2.545, 7.586, 11.49], [4.388, 4.452, 5.988], [2.09, 2.386, 11.695], [7.135, 4.186, 5.921], [7.398, 2.86, 15.089], [8.097, 5.47, 6.297], [6.702, 2.282, 12.388], [2.338, 1.19, 5.733], [6.361, 1.274, 9.799], [5.652, 2.505, 7.366], [5.482, 7.222, 9.52], [6.939, 6.541, 9.77], [9.035, 4.715, 11.553], [0.326, 8.301, 8.358], [8.114, 8.488, 11.509], [5.387, 7.601, 7.966], [7.51, 8.94, 6.899], [6.427, 10.208, 12.144], [2.208, 4.931, 10.897], [2.685, 3.723, 7.701], [7.8, 0.941, 7.49], [1.321, 3.558, 10.859], [9.202, 10.196, 5.344], [6.031, 1.12, 11.437], [0.176, 9.542, 5.675], [3.229, 6.144, 11.249], [9.549, 5.746, 5.596], [3.006, 1.22, 11.034], [9.487, 6.259, 11.25], [5.148, 8.707, 5.704], [6.307, 1.23, 8.137], [0.181, 9.492, 7.29], [1.688, 8.814, 10.909], [5.997, 4.619, 13.528], [9.532, 8.115, 9.313], [4.254, 6.283, 9.992], [7.384, 5.158, 9.063], [5.132, 10.328, 5.96], [8.565, 4.427, 13.046], [1.743, 5.409, 5.761], [5.978, 4.854, 8.202], [4.014, 5.868, 12.635], [0.517, 6.892, 7.568], [3.295, 1.621, 9.469], [5.363, 6.121, 13.484], [0.481, 6.482, 5.994], [0.49, 7.967, 5.208], [2.345, 2.781, 5.275], [3.814, 0.568, 5.415], [5.559, 8.518, 10.487], [1.603, 8.633, 9.291], [10.37, 3.813, 11.424], [2.765, 4.144, 6.13], [6.256, 7.944, 6.636], [7.997, 4.298, 10.299], [6.147, 7.413, 12.821], [8.501, 5.274, 7.872], [4.45, 1.255, 11.7], [6.557, 0.323, 5.298], [7.849, 10.387, 6.229], [6.546, 8.63, 11.784], [0.204, 8.659, 11.547], [1.267, 0.123, 5.103], [1.071, 2.897, 9.382], [5.297, 0.058, 7.586], [2.272, 2.344, 8.446], [1.971, 1.234, 7.316], [5.749, 4.013, 6.812], [7.004, 6.656, 6.017], [9.44, 7.834, 10.923], [9.973, 2.286, 24.462], [7.096, 0.694, 21.184], [0.131, 5.796, 16.893], [0.368, 5.866, 20.818], [9.826, 0.511, 20.989], [3.575, 4.035, 24.888], [2.133, 7.534, 23.366], [4.724, 5.783, 24.454], [2.971, 7.545, 19.392], [5.237, 6.548, 15.067], [5.737, 1.183, 16.671], [9.971, 5.786, 24.47], [5.973, 5.784, 22.869], [6.015, 0.533, 24.836], [0.435, 2.302, 20.78], [1.891, 3.869, 21.212], [8.824, 7.537, 24.897], [0.324, 3.274, 16.241], [8.827, 0.542, 24.896], [4.61, 0.479, 21.01], [8.824, 4.034, 24.892], [4.722, 9.281, 24.46], [0.486, 9.351, 20.731], [0.723, 9.279, 22.885], [5.595, 7.168, 17.369], [8.412, 4.082, 19.573], [2.927, 4.031, 17.442], [0.766, 4.037, 24.835], [7.058, 7.382, 21.215], [2.677, 5.858, 15.311], [9.854, 4.073, 21.074], [3.251, 9.282, 23.072], [9.8, 7.687, 20.959], [7.075, 9.318, 19.421], [3.028, 4.077, 19.474], [8.502, 2.287, 23.073], [0.767, 0.536, 24.835], [7.388, 7.536, 23.363], [4.098, 2.331, 19.526], [3.575, 7.534, 24.887], [9.974, 9.285, 24.472], [4.035, 5.738, 16.774], [8.501, 9.288, 23.086], [3.247, 5.784, 23.071], [8.33, 0.598, 19.504], [0.73, 2.285, 22.879], [1.847, 7.606, 21.217], [6.85, 2.42, 19.104], [0.721, 5.788, 22.883], [3.254, 2.283, 23.078], [6.016, 4.04, 24.835], [5.65, 2.276, 20.803], [3.576, 0.532, 24.891], [5.666, 9.252, 20.784], [1.879, 0.611, 21.122], [4.317, 5.718, 19.139], [1.572, 2.377, 18.966], [7.389, 0.537, 23.368], [9.544, 9.395, 19.008], [8.5, 5.787, 23.082], [6.015, 7.53, 24.831], [8.341, 7.627, 19.529], [7.386, 4.037, 23.363], [3.178, 0.432, 19.463], [4.722, 2.284, 24.467], [4.272, 9.2, 19.297], [5.976, 2.29, 22.884], [4.66, 4.255, 21.047], [0.765, 7.536, 24.844], [5.976, 9.28, 22.878], [2.137, 4.034, 23.362], [2.138, 0.533, 23.364], [1.79, 9.301, 19.215], [4.048, 10.167, 14.943], [4.623, 7.32, 20.953], [0.528, 0.758, 16.97], [2.778, 7.15, 17.435], [8.157, 0.945, 17.431], [1.754, 5.772, 19.446], [7.091, 4.102, 21.203], [1.069, 6.699, 15.751], [8.332, 3.814, 17.423], [8.269, 7.664, 17.463], [9.373, 5.837, 19.36], [3.226, 0.949, 17.406], [7.362, 8.961, 15.459], [4.999, 2.307, 14.41], [9.427, 2.342, 19.389], [1.507, 2.219, 16.98], [9.286, 4.538, 15.081], [0.53, 8.438, 15.901], [6.849, 5.772, 19.344], [0.172, 6.141, 14.323], [4.161, 1.187, 15.678], [9.358, 9.605, 16.74], [6.98, 2.634, 17.02], [5.673, 5.785, 20.71], [7.778, 6.025, 15.432], [5.687, 3.85, 17.001], [6.927, 7.391, 16.168], [2.513, 2.103, 15.386]]}, "structure_after_r2SCAN": {"cell_angstrom": [10.5, 10.5, 30.0], "elements": "Si O O O O O O Si O Si O O Si O Si Si O O O O O O O Si O Si Si Si O Si O O Si O Si O O O Si Si O O O O O O Si Si O O O O O O Si Si O O O O O Si Si O O O O Si O Si O Si Hf O O Hf O O Hf Hf Hf O O Hf O O Hf O O O O O O Hf Hf O O Hf O O O O O O O O Hf O O Hf O O Hf Hf O O Hf O O O O O O Hf O Hf O O O Hf O O O Hf Hf Hf Hf O O O O O Hf Hf O O O O O O O O W O O O O O O O W Y O O O W Y W W O O W O", "tags": "11101010101011101001100101010110001111101001011000011100110100110100000121111222111222112121221211121112111222122122121122212111121221212121222211111111111111111111111111111", "positions_angstrom": [[6.194, 3.362, 13.537], [2.268, 10.342, 11.219], [2.492, 7.662, 11.481], [4.388, 4.452, 5.988], [2.151, 2.482, 11.675], [7.135, 4.186, 5.921], [7.155, 3.199, 14.895], [8.097, 5.47, 6.297], [6.632, 2.476, 12.253], [2.338, 1.19, 5.733], [6.363, 1.343, 9.772], [5.652, 2.505, 7.366], [5.489, 7.285, 9.516], [6.909, 6.54, 9.793], [9.058, 4.769, 11.458], [0.326, 8.301, 8.358], [8.105, 8.437, 11.53], [5.387, 7.601, 7.966], [7.51, 8.94, 6.899], [6.556, 10.349, 12.06], [2.129, 5.008, 10.763], [2.685, 3.723, 7.701], [7.8, 0.941, 7.49], [1.306, 3.594, 10.822], [9.202, 10.196, 5.344], [6.031, 1.223, 11.38], [0.176, 9.542, 5.675], [3.13, 6.216, 11.167], [9.549, 5.746, 5.596], [3.011, 1.265, 11.023], [9.579, 6.276, 11.098], [5.148, 8.707, 5.704], [6.307, 1.23, 8.137], [0.181, 9.492, 7.29], [1.646, 8.891, 10.894], [6.013, 4.938, 13.318], [9.507, 8.17, 9.283], [4.226, 6.405, 9.989], [7.371, 5.175, 9.049], [5.132, 10.328, 5.96], [8.517, 4.627, 12.941], [1.743, 5.409, 5.761], [5.978, 4.854, 8.202], [3.868, 5.878, 12.556], [0.517, 6.892, 7.568], [3.312, 1.648, 9.465], [5.203, 6.337, 13.319], [0.481, 6.482, 5.994], [0.49, 7.967, 5.208], [2.345, 2.781, 5.275], [3.814, 0.568, 5.415], [5.63, 8.67, 10.35], [1.593, 8.666, 9.287], [10.36, 3.808, 11.426], [2.765, 4.144, 6.13], [6.256, 7.944, 6.636], [8.009, 4.303, 10.257], [5.948, 7.639, 12.689], [8.501, 5.274, 7.872], [4.456, 1.215, 11.687], [6.557, 0.323, 5.298], [7.849, 10.387, 6.229], [6.553, 8.776, 11.684], [0.162, 8.737, 11.518], [1.267, 0.123, 5.103], [1.055, 2.87, 9.377], [5.297, 0.058, 7.586], [2.272, 2.344, 8.446], [1.971, 1.234, 7.316], [5.749, 4.013, 6.812], [7.004, 6.656, 6.017], [9.439, 7.864, 10.882], [9.516, 3.038, 24.093], [6.668, 1.422, 20.837], [-0.222, 6.504, 16.606], [-0.054, 6.601, 20.447], [9.408, 1.231, 20.649], [3.118, 4.786, 24.52], [1.676, 8.285, 22.998], [4.267, 6.535, 24.086], [2.55, 8.299, 19.007], [4.947, 6.852, 14.841], [5.328, 1.772, 16.492], [9.515, 6.537, 24.102], [5.516, 6.536, 22.501], [5.558, 1.285, 24.468], [0.008, 3.032, 20.419], [1.447, 4.606, 20.849], [8.367, 8.288, 24.529], [0.061, 3.992, 15.904], [8.37, 1.294, 24.528], [4.191, 1.208, 20.667], [8.368, 4.786, 24.524], [4.265, 10.032, 24.092], [0.066, 10.074, 20.362], [0.266, 10.03, 22.517], [5.145, 7.926, 16.981], [8.0, 4.818, 19.222], [2.553, 4.716, 17.108], [0.31, 4.788, 24.466], [6.616, 8.123, 20.839], [2.296, 6.589, 14.966], [9.424, 4.815, 20.718], [2.794, 10.034, 22.704], [9.37, 8.419, 20.616], [6.674, 10.054, 19.069], [2.607, 4.8, 19.132], [8.046, 3.038, 22.704], [0.31, 1.287, 24.466], [6.932, 8.287, 22.995], [3.696, 3.065, 19.186], [3.118, 8.285, 24.519], [9.517, 10.036, 24.104], [3.625, 6.409, 16.438], [8.045, 10.039, 22.717], [2.79, 6.536, 22.703], [7.938, 1.302, 19.178], [0.273, 3.036, 22.511], [1.414, 8.357, 20.847], [6.453, 3.111, 18.774], [0.264, 6.54, 22.515], [2.797, 3.034, 22.71], [5.559, 4.792, 24.467], [5.233, 3.007, 20.45], [3.119, 1.283, 24.523], [5.252, 9.984, 20.412], [1.448, 1.346, 20.777], [3.918, 6.43, 18.769], [1.173, 3.073, 18.62], [6.933, 1.288, 23.0], [9.15, 10.102, 18.66], [8.044, 6.538, 22.714], [5.558, 8.282, 24.462], [7.928, 8.356, 19.176], [6.93, 4.788, 22.995], [2.772, 1.163, 19.142], [4.265, 3.035, 24.099], [3.869, 9.937, 18.936], [5.519, 3.042, 22.516], [4.217, 4.989, 20.702], [0.309, 8.288, 24.476], [5.519, 10.031, 22.51], [1.68, 4.785, 22.994], [1.682, 1.284, 22.996], [1.386, 10.038, 18.853], [3.675, 10.693, 14.755], [4.19, 8.05, 20.581], [0.148, 1.459, 16.596], [2.352, 7.868, 17.077], [7.792, 1.6, 17.13], [1.36, 6.507, 19.103], [6.645, 4.841, 20.834], [0.693, 7.42, 15.442], [7.919, 4.501, 17.103], [7.845, 8.387, 17.12], [8.963, 6.572, 18.998], [2.831, 1.625, 17.115], [6.919, 9.615, 15.078], [4.77, 2.72, 14.09], [9.009, 3.068, 19.055], [1.183, 2.879, 16.635], [8.96, 5.208, 14.929], [0.162, 9.162, 15.59], [6.428, 6.495, 18.973], [-0.218, 6.84, 14.04], [3.829, 1.753, 15.392], [8.968, 10.312, 16.363], [6.597, 3.242, 16.739], [5.228, 6.513, 20.328], [7.481, 6.75, 15.093], [5.297, 4.437, 16.58], [6.531, 8.06, 15.824], [2.222, 2.72, 15.054]]}, "run_times": ["melt and quench of 2 cells with the learned potential PET-MAD, 64 runs (173 atoms): 2,105 to 6,368 s each on 4 vCPUs (AMD EPYC, Intel Xeon).", "r²SCAN relaxation, 128 runs (173 atoms): 142 to 796 s each on 16 vCPUs (AMD EPYC, Intel Xeon).", "HSE06 single point, 4 runs (173 atoms): 520 to 941 s each on 16 vCPUs (AMD EPYC, Intel Xeon)."]}